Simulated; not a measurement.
{"material": "Ni₅Sb₂ with Zn on 10 of 20 Ni sites and Bi on 2 of 8 Sb sites", "family": "alloyed compounds of solder joints and wire bonds", "design": {"compound": "Ni5Sb2", "pad_additive": "Zn", "pad_percent": 50, "solder_additive": "Bi", "solder_percent": 20}, "formula": "Ni5Zn5Sb3Bi", "started_from": "a measured structure of the plain compound (Heinrich et al., Journal of the Less-Common Metals 60, 65, 1978; Crystallography Open Database 1540067)", "space_group_of_that_start": "C2", "method": "r²SCAN, at 0 K, with the cell and atoms relaxed and without spin–orbit coupling", "check_against_measurements": {"summary": "For plain compounds the change of volume passed its check against diffraction, where differences between two missed by 1.6 percentage points (root mean square, 106 crystals), or 2.1 for those of Fe and Co (19). So did an additive's effect on it in alloys without Fe or Co, missing by 0.8 in 10 series. The heat was compared with calorimetry on 52 crystals, and on 11 additions, whose effects it missed by 3.7 kJ for each mole of atoms, against a bar of 2.5, and the energy above rivals is unchecked.", "properties": {"change of volume": {"bar": "missed, with an error in an additive's effect of 1.01 percentage points in alloys with Fe or Co, the only ones that missed, against a bar of 1 and 1.7 for predicting no change", "least_change_taken_as_resolved": "2.2 percentage points"}, "heat of reaction": {"bar": "missed, with an error in a change of 11 kJ for each mole of atoms, against a bar of 8 and 27 for predicting no change", "least_change_taken_as_resolved": "11.1 kJ/mol of atoms"}}}, "warnings": "The compound is in the lowest of the ordered structures that were tried, which isn't always the one that is known, and it may form only when hot or under pressure. Most measured compounds of Cu, Ni, Fe and Co give out more heat than is calculated, so a positive heat needn't mean that one doesn't form. The rivals are the elements and a list of binary compounds, calculated in the same way, with no solid solutions or ternary compounds. Phonons aren't tested.", "volume_change_on_forming_from_the_solid_elements_percent": -10.28, "heat_of_formation_kJ_per_mole_of_atoms": -5.4, "energy_above_its_rivals_kJ_per_mole_of_atoms": 14.8, "rivals_lowest_mixture_by_shares_of_the_atoms": {"Bi": 0.071, "Ni2Zn11": 0.31, "NiSb": 0.429, "NiZn": 0.19}, "largest_move_of_an_atom_on_relaxing_angstrom": 0.89, "largest_strain_of_the_cells_shape_percent": 19.1, "passes_the_test_of_stability": false, "test_of_stability": "On relaxing, no atom moves by over 0.6 Å and the cell's shape strains by at most 12%. The crystal also lies at most 5 kJ for each mole of atoms above its rivals, or, if the compound without additives already lies above its own rivals, at most 5 kJ more than that.", "volume_cubic_angstrom_per_atom": 16.431, "density_g_per_cm3": 8.624, "structure_before_relaxing": {"cell_angstrom": [[7.4397, 0.0, 0.0], [-2.4219, 7.0863, 0.0], [-0.5699, -0.8963, 8.6177]], "symbols": ["Ni", "Zn", "Zn", "Zn", "Zn", "Zn", "Ni", "Ni", "Ni", "Ni", "Sb", "Sb", "Sb", "Bi", "Zn", "Ni", "Zn", "Zn", "Zn", "Zn", "Ni", "Ni", "Ni", "Ni", "Sb", "Sb", "Bi", "Sb"], "fractional_positions": [[0.0, 0.0, 0.0], [0.74945, 0.74945, 0.74945], [0.5742, 0.3702, 0.7774], [0.1754, 0.3794, 0.9722], [0.65055, 0.37935, 0.22505], [0.58945, 0.86065, 0.01495], [0.21865, 0.76285, 0.01835], [0.79045, 0.24625, 0.99075], [0.9717, 0.5091, 0.7657], [0.0344, 0.497, 0.2404], [0.83165, 0.62345, 0.02475], [0.42065, 0.62885, 0.22755], [0.38915, 0.13655, 0.98635], [0.36005, 0.61265, 0.76285], [0.5, 0.5, 0.5], [0.24945, 0.24945, 0.24945], [0.0742, 0.8702, 0.2774], [0.6754, 0.8794, 0.4722], [0.15055, 0.87935, 0.72505], [0.08945, 0.36065, 0.51495], [0.71865, 0.26285, 0.51835], [0.29045, 0.74625, 0.49075], [0.4717, 0.0091, 0.2657], [0.5344, 0.997, 0.7404], [0.33165, 0.12345, 0.52475], [0.92065, 0.12885, 0.72755], [0.88915, 0.63655, 0.48635], [0.86005, 0.11265, 0.26285]]}, "structure_after_relaxing": {"cell_angstrom": [[6.8739, 0.0025, -0.2201], [-2.1973, 6.7347, 0.6663], [-0.6734, -0.0316, 9.9555]], "symbols": ["Ni", "Zn", "Zn", "Zn", "Zn", "Zn", "Ni", "Ni", "Ni", "Ni", "Sb", "Sb", "Sb", "Bi", "Zn", "Ni", "Zn", "Zn", "Zn", "Zn", "Ni", "Ni", "Ni", "Ni", "Sb", "Sb", "Bi", "Sb"], "fractional_positions": [[-0.03672, -0.02368, -0.03043], [0.78459, 0.78601, 0.76886], [0.60132, 0.35599, 0.74796], [0.14054, 0.39046, 1.01075], [0.68115, 0.38571, 0.29112], [0.56968, 0.86511, -0.0403], [0.20568, 0.76383, 0.02646], [0.75229, 0.22437, 0.95321], [0.98067, 0.55483, 0.81582], [0.04512, 0.48698, 0.22435], [0.81803, 0.58497, 0.03244], [0.43279, 0.66586, 0.21838], [0.38286, 0.14869, 1.05167], [0.34696, 0.60327, 0.71507], [0.46625, 0.46483, 0.48196], [0.28756, 0.27453, 0.28125], [0.11027, 0.86034, 0.24007], [0.6495, 0.89482, 0.50286], [0.20398, 0.93234, 0.8022], [0.04686, 0.31849, 0.44862], [0.69487, 0.2542, 0.52862], [0.27016, 0.69599, 0.435], [0.49852, 0.02644, 0.29762], [0.55595, 0.99662, 0.72221], [0.31138, 0.04907, 0.51083], [0.93943, 0.20176, 0.73999], [0.90386, 0.64755, 0.53576], [0.86795, 0.10212, 0.19916]]}, "additives_sites": "One ordered arrangement, the lowest that the learned potential PET-MAD found on relaxing candidates. It also gave the starting volume.", "run_times": ["search of arrangements with the learned potential PET-MAD (28 atoms): 359 s on 16 vCPUs (AMD EPYC).", "r²SCAN relaxation of the cell (28 atoms): 3,029 s on 16 vCPUs (AMD EPYC).", "r²SCAN relaxation of the cell (28 atoms): 1,069 s on 60 vCPUs (Intel Xeon).", "r²SCAN bands in the DFT code (28 atoms): 216 s on 60 vCPUs (Intel Xeon)."]}